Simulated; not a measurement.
{"material": "Ge₀.₉₃₇₅Sn₀.₀₆₂₅/Si₀.₅₉₃₇₅Ge₀.₄₀₆₂₅ on Ge(001)", "family": "junctions of silicon, germanium and tin", "design": {"substrate": "Ge", "face": "001", "first": "Ge0.9375Sn0.0625", "second": "Si0.59375Ge0.40625"}, "junction": "Ge₀.₉₃₇₅Sn₀.₀₆₂₅/Si₀.₅₉₃₇₅Ge₀.₄₀₆₂₅ on Ge(001)", "substrate": "Ge", "face": "001", "method": "VASP. Each layer is strained to the substrate's lattice and relaxed in r²SCAN+rVV10. Its band edges are HSE06's, plus the shift that spin–orbit coupling gives the valence edge in r²SCAN. A superlattice of the two, relaxed in r²SCAN, lines them up. An alloy's conduction edge is the centre of its lowest unfolded valley. Its valence edge comes from the centre of its cell's three top levels, split again by the standard three-band formula, with its parents' calculated splitting under this strain and the cell's own strength of spin–orbit coupling.", "check_against_measurements": {"summary": "Against 19 measured junctions on (001), the barrier for holes missed by 0.10 eV on average, which passed narrowly. Most were measured by only one laboratory each, 17 have pure silicon as one side, and only three differ in tin, by up to 10%. The four barriers for electrons all join silicon to alloys with at most 35% germanium, so those in germanium-rich or tin alloys are unchecked, as are junctions of germanium with its tin alloys, the (110) face and the gaps.", "properties": {"barrier for holes": {"bar": "met", "least_change_taken_as_resolved": "0.2 eV"}, "barrier for electrons": {"bar": "missed, with only four measured junctions against the six needed, though those were 0.05 eV off on average", "least_change_taken_as_resolved": "0.2 eV"}}}, "limits": "The atoms are at rest and the interfaces abrupt. Each layer is taken as coherent and uniform, whether or not it could be grown so. This method's gaps are mostly too small, by up to about 0.3 eV in cubic III–V compounds, 0.5 in cubic II–VI ones and 0.9 in ZnO, so it can close a narrow gap that is really open. Against the centre of the top levels in cells of 256 atoms, in r²SCAN without spin–orbit coupling, an alloy's valence edge was mostly within 0.04 eV, but up to 0.12 too low in alloys of very unlike anions, whose highest, partly localised level lay up to 0.18 above it. The small cell also mixes the valleys, so the conduction edge can lie 0.3 eV above the cell's lowest level, and is then uncertain by about 0.1.", "definition": "A barrier is the step in energy that a carrier meets in passing from the first layer into the second, as the mean of the superlattice's two interfaces. For electrons it is the second layer's conduction edge less the first's, and for holes the first layer's valence edge less the second's.", "barriers_eV": {"HSE06": {"electrons": -0.391, "holes": 0.365}, "HSE06 with spin–orbit coupling": {"electrons": -0.391, "holes": 0.459}}, "alignment_as_calculated": "of type II, with electrons in the second layer and holes in the first, whose edges lie 0.15 eV apart (within the method's error of touching)", "first_layer": {"material": "Ge0.9375Sn0.0625", "cell": "one special quasirandom structure of 32 atoms", "unstrained_a_by_Vegards_law_A": 5.705, "mean_strain_in_plane_percent": -0.96, "strain_along_growth_axis_percent": 0.88, "mean_tensile_stress_in_plane_GPa": -1.5, "mean_bond_lengths_A": {"Ge–Ge": 2.447, "Ge–Sn": 2.57}, "band_gap_eV": {"HSE06": 0.653, "HSE06 with spin–orbit coupling": 0.546}, "HSE06_valleys_above_conduction_edge_eV": {"L": [0.0, 0.01, 0.01, 0.0], "Γ": [0.0], "Δ": [0.22, 0.22, 0.38], "X": [0.34, 0.39, 0.52]}, "splitting_of_top_two_valence_bands_from_its_parents_under_this_strain_eV": 0.082, "small_cells_own_highest_level_above_the_valence_edge_eV": 0.011, "structure_before_relaxing": {"cell_A": [[7.99, 0.0, 0.0], [0.0, 7.99, 0.0], [0.0, 0.0, 11.514]], "symbols": ["Ge", "Ge", "Ge", "Ge", "Ge", "Ge", "Ge", "Ge", "Ge", "Ge", "Ge", "Ge", "Ge", "Ge", "Ge", "Ge", "Ge", "Ge", "Ge", "Ge", "Ge", "Sn", "Ge", "Ge", "Ge", "Ge", "Ge", "Ge", "Ge", "Ge", "Ge", "Sn"], "positions_A": [[0.0, 0.0, 0.72], [1.998, 0.0, 2.159], [1.998, 1.998, 3.598], [0.0, 1.998, 5.038], [0.0, 0.0, 6.477], [1.998, 0.0, 7.916], [1.998, 1.998, 9.355], [0.0, 1.998, 10.795], [0.0, 3.995, 0.72], [1.998, 3.995, 2.159], [1.998, 5.993, 3.598], [0.0, 5.993, 5.038], [0.0, 3.995, 6.477], [1.998, 3.995, 7.916], [1.998, 5.993, 9.355], [0.0, 5.993, 10.795], [3.995, 0.0, 0.72], [5.993, 0.0, 2.159], [5.993, 1.998, 3.598], [3.995, 1.998, 5.038], [3.995, 0.0, 6.477], [5.993, 0.0, 7.916], [5.993, 1.998, 9.355], [3.995, 1.998, 10.795], [3.995, 3.995, 0.72], [5.993, 3.995, 2.159], [5.993, 5.993, 3.598], [3.995, 5.993, 5.038], [3.995, 3.995, 6.477], [5.993, 3.995, 7.916], [5.993, 5.993, 9.355], [3.995, 5.993, 10.795]]}, "structure_after_relaxing": {"cell_A": [[7.99, 0.0, 0.0], [0.0, 7.99, 0.0], [0.0, 0.0, 11.511]], "symbols": ["Ge", "Ge", "Ge", "Ge", "Ge", "Ge", "Ge", "Ge", "Ge", "Ge", "Ge", "Ge", "Ge", "Ge", "Ge", "Ge", "Ge", "Ge", "Ge", "Ge", "Ge", "Sn", "Ge", "Ge", "Ge", "Ge", "Ge", "Ge", "Ge", "Ge", "Ge", "Sn"], "positions_A": [[0.002, 0.001, 0.717], [1.983, 0.017, 2.181], [1.981, 2.015, 3.597], [0.015, 2.013, 5.012], [0.079, 0.014, 6.373], [1.977, 0.02, 7.878], [1.995, 2.0, 9.352], [0.015, 2.014, 10.815], [0.02, 3.995, 0.738], [1.982, 3.98, 2.182], [1.997, 5.977, 3.576], [0.015, 5.974, 5.012], [0.0, 3.975, 6.456], [1.981, 3.98, 7.89], [1.915, 5.997, 9.266], [0.024, 5.976, 10.805], [3.996, 0.086, 0.798], [6.01, 0.017, 2.181], [6.009, 1.998, 3.618], [3.978, 2.013, 5.013], [3.909, -0.001, 6.396], [6.004, 0.015, 7.895], [5.988, 2.08, 9.439], [3.975, 2.018, 10.827], [3.981, 3.916, 0.821], [6.011, 3.98, 2.182], [5.992, 5.993, 3.597], [3.978, 5.976, 5.013], [3.995, 3.993, 6.477], [6.009, 3.971, 7.9], [6.085, 5.9, 9.352], [3.98, 5.982, 10.81]]}}, "second_layer": {"material": "Si0.59375Ge0.40625", "cell": "one special quasirandom structure of 32 atoms", "unstrained_a_by_Vegards_law_A": 5.521, "mean_strain_in_plane_percent": 2.34, "strain_along_growth_axis_percent": -1.98, "mean_tensile_stress_in_plane_GPa": 3.9, "mean_bond_lengths_A": {"Ge–Ge": 2.456, "Si–Ge": 2.421, "Si–Si": 2.381}, "band_gap_eV": {"HSE06": 0.627, "HSE06 with spin–orbit coupling": 0.614}, "HSE06_valleys_above_conduction_edge_eV": {"Δ": [0.42, 0.42, 0.0], "X": [0.5, 0.5, 0.16], "L": [0.63, 0.62, 0.63, 0.61], "Γ": [1.63]}, "splitting_of_top_two_valence_bands_from_its_parents_under_this_strain_eV": 0.264, "small_cells_own_highest_level_above_the_valence_edge_eV": -0.006, "structure_before_relaxing": {"cell_A": [[7.99, 0.0, 0.0], [0.0, 7.99, 0.0], [0.0, 0.0, 10.805]], "symbols": ["Ge", "Si", "Si", "Si", "Ge", "Ge", "Si", "Si", "Ge", "Si", "Si", "Si", "Si", "Si", "Si", "Ge", "Ge", "Si", "Ge", "Si", "Si", "Ge", "Ge", "Ge", "Si", "Si", "Si", "Ge", "Si", "Ge", "Ge", "Si"], "positions_A": [[0.0, 0.0, 0.675], [1.998, 0.0, 2.026], [1.998, 1.998, 3.377], [0.0, 1.998, 4.727], [0.0, 0.0, 6.078], [1.998, 0.0, 7.428], [1.998, 1.998, 8.779], [0.0, 1.998, 10.13], [0.0, 3.995, 0.675], [1.998, 3.995, 2.026], [1.998, 5.993, 3.377], [0.0, 5.993, 4.727], [0.0, 3.995, 6.078], [1.998, 3.995, 7.428], [1.998, 5.993, 8.779], [0.0, 5.993, 10.13], [3.995, 0.0, 0.675], [5.993, 0.0, 2.026], [5.993, 1.998, 3.377], [3.995, 1.998, 4.727], [3.995, 0.0, 6.078], [5.993, 0.0, 7.428], [5.993, 1.998, 8.779], [3.995, 1.998, 10.13], [3.995, 3.995, 0.675], [5.993, 3.995, 2.026], [5.993, 5.993, 3.377], [3.995, 5.993, 4.727], [3.995, 3.995, 6.078], [5.993, 3.995, 7.428], [5.993, 5.993, 8.779], [3.995, 5.993, 10.13]]}, "structure_after_relaxing": {"cell_A": [[7.99, 0.0, 0.0], [0.0, 7.99, 0.0], [0.0, 0.0, 10.824]], "symbols": ["Ge", "Si", "Si", "Si", "Ge", "Ge", "Si", "Si", "Ge", "Si", "Si", "Si", "Si", "Si", "Si", "Ge", "Ge", "Si", "Ge", "Si", "Si", "Ge", "Ge", "Ge", "Si", "Si", "Si", "Ge", "Si", "Ge", "Ge", "Si"], "positions_A": [[0.015, 0.026, 0.702], [1.993, 0.003, 2.087], [2.008, 2.005, 3.388], [0.033, 2.03, 4.718], [0.014, -0.007, 6.034], [2.025, 0.001, 7.461], [1.977, 2.03, 8.791], [0.03, 2.003, 10.143], [0.012, 3.969, 0.708], [2.023, 3.994, 2.061], [1.976, 5.986, 3.367], [0.009, 5.959, 4.696], [0.038, 4.001, 6.055], [1.995, 3.994, 7.431], [2.03, 5.959, 8.784], [0.034, 5.988, 10.135], [3.979, -0.032, 0.71], [5.997, -0.021, 2.054], [5.981, 2.009, 3.394], [3.961, 2.001, 4.747], [3.982, 0.026, 6.059], [5.966, 0.005, 7.408], [6.015, 2.007, 8.811], [3.964, 2.032, 10.172], [3.983, 4.025, 0.715], [5.968, 4.018, 2.029], [6.014, 5.982, 3.371], [3.987, 5.99, 4.725], [3.958, 3.969, 6.077], [5.996, 3.99, 7.378], [5.958, 5.982, 8.802], [3.961, 5.958, 10.164]]}}, "superlattice_before_relaxing": {"cell_A": [[7.99, 0.0, 0.0], [0.0, 7.99, 0.0], [0.0, 0.0, 33.501]], "symbols": ["Ge", "Ge", "Ge", "Ge", "Ge", "Ge", "Ge", "Ge", "Ge", "Ge", "Ge", "Ge", "Ge", "Ge", "Ge", "Ge", "Ge", "Ge", "Ge", "Ge", "Ge", "Sn", "Ge", "Ge", "Ge", "Ge", "Ge", "Ge", "Ge", "Ge", "Ge", "Sn", "Ge", "Ge", "Ge", "Ge", "Ge", "Ge", "Ge", "Ge", "Ge", "Ge", "Ge", "Ge", "Ge", "Ge", "Ge", "Ge", "Ge", "Si", "Si", "Si", "Ge", "Ge", "Si", "Si", "Ge", "Si", "Si", "Si", "Si", "Si", "Si", "Ge", "Ge", "Si", "Ge", "Si", "Si", "Ge", "Ge", "Ge", "Si", "Si", "Si", "Ge", "Si", "Ge", "Ge", "Si", "Ge", "Si", "Si", "Si", "Ge", "Si", "Si", "Si", "Ge", "Si", "Ge", "Si", "Si", "Si", "Si", "Ge"], "positions_A": [[0.002, 0.001, 0.717], [1.983, 0.017, 2.181], [1.981, 2.015, 3.597], [0.015, 2.013, 5.012], [0.079, 0.014, 6.373], [1.977, 0.02, 7.878], [1.995, 2.0, 9.352], [0.015, 2.014, 10.815], [0.02, 3.995, 0.738], [1.982, 3.98, 2.182], [1.997, 5.977, 3.576], [0.015, 5.974, 5.012], [0.0, 3.975, 6.456], [1.981, 3.98, 7.89], [1.915, 5.997, 9.266], [0.024, 5.976, 10.805], [3.996, 0.086, 0.798], [6.01, 0.017, 2.181], [6.009, 1.998, 3.618], [3.978, 2.013, 5.013], [3.909, 7.989, 6.396], [6.004, 0.015, 7.895], [5.988, 2.08, 9.439], [3.975, 2.018, 10.827], [3.981, 3.916, 0.821], [6.011, 3.98, 2.182], [5.992, 5.993, 3.597], [3.978, 5.976, 5.013], [3.995, 3.993, 6.477], [6.009, 3.971, 7.9], [6.085, 5.9, 9.352], [3.98, 5.982, 10.81], [0.002, 0.001, 12.228], [1.983, 0.017, 13.692], [1.981, 2.015, 15.108], [0.015, 2.013, 16.523], [0.02, 3.995, 12.249], [1.982, 3.98, 13.693], [1.997, 5.977, 15.087], [0.015, 5.974, 16.523], [3.996, 0.086, 12.308], [6.01, 0.017, 13.692], [6.009, 1.998, 15.129], [3.978, 2.013, 16.524], [3.981, 3.916, 12.332], [6.011, 3.98, 13.692], [5.992, 5.993, 15.108], [3.978, 5.976, 16.524], [0.015, 0.026, 17.968], [1.993, 0.003, 19.353], [2.008, 2.005, 20.654], [0.033, 2.03, 21.984], [0.014, 7.983, 23.3], [2.025, 0.001, 24.727], [1.977, 2.03, 26.057], [0.03, 2.003, 27.409], [0.012, 3.969, 17.974], [2.023, 3.994, 19.327], [1.976, 5.986, 20.633], [0.009, 5.959, 21.962], [0.038, 4.001, 23.321], [1.995, 3.994, 24.697], [2.03, 5.959, 26.05], [0.034, 5.988, 27.401], [3.979, 7.959, 17.976], [5.997, 7.969, 19.32], [5.981, 2.009, 20.66], [3.961, 2.001, 22.013], [3.982, 0.026, 23.326], [5.966, 0.005, 24.675], [6.015, 2.007, 26.077], [3.964, 2.032, 27.438], [3.983, 4.025, 17.981], [5.968, 4.018, 19.295], [6.014, 5.982, 20.637], [3.987, 5.99, 21.991], [3.958, 3.969, 23.344], [5.996, 3.99, 24.644], [5.958, 5.982, 26.068], [3.961, 5.958, 27.43], [0.015, 0.026, 28.792], [1.993, 0.003, 30.176], [2.008, 2.005, 31.478], [0.033, 2.03, 32.808], [0.012, 3.969, 28.798], [2.023, 3.994, 30.151], [1.976, 5.986, 31.457], [0.009, 5.959, 32.786], [3.979, 7.959, 28.8], [5.997, 7.969, 30.144], [5.981, 2.009, 31.483], [3.961, 2.001, 32.836], [3.983, 4.025, 28.804], [5.968, 4.018, 30.118], [6.014, 5.982, 31.461], [3.987, 5.99, 32.815]]}, "superlattice_after_relaxing": {"cell_A": [[7.99, 0.0, 0.0], [0.0, 7.99, 0.0], [0.0, 0.0, 33.501]], "symbols": ["Ge", "Ge", "Ge", "Ge", "Ge", "Ge", "Ge", "Ge", "Ge", "Ge", "Ge", "Ge", "Ge", "Ge", "Ge", "Ge", "Ge", "Ge", "Ge", "Ge", "Ge", "Sn", "Ge", "Ge", "Ge", "Ge", "Ge", "Ge", "Ge", "Ge", "Ge", "Sn", "Ge", "Ge", "Ge", "Ge", "Ge", "Ge", "Ge", "Ge", "Ge", "Ge", "Ge", "Ge", "Ge", "Ge", "Ge", "Ge", "Ge", "Si", "Si", "Si", "Ge", "Ge", "Si", "Si", "Ge", "Si", "Si", "Si", "Si", "Si", "Si", "Ge", "Ge", "Si", "Ge", "Si", "Si", "Ge", "Ge", "Ge", "Si", "Si", "Si", "Ge", "Si", "Ge", "Ge", "Si", "Ge", "Si", "Si", "Si", "Ge", "Si", "Si", "Si", "Ge", "Si", "Ge", "Si", "Si", "Si", "Si", "Ge"], "positions_A": [[0.001, -0.003, 0.71], [1.993, -0.006, 2.155], [1.999, 2.024, 3.535], [0.019, 2.018, 4.958], [0.079, 0.024, 6.345], [1.974, 0.023, 7.864], [1.993, 2.001, 9.346], [0.017, 2.016, 10.818], [-0.01, 3.999, 0.7], [1.995, 4.002, 2.109], [1.995, 5.967, 3.555], [0.015, 5.973, 4.995], [-0.0, 3.969, 6.432], [1.978, 3.979, 7.877], [1.913, 5.998, 9.258], [0.028, 5.975, 10.81], [3.994, 0.016, 0.74], [5.997, 0.002, 2.155], [5.99, 1.999, 3.577], [3.974, 2.016, 4.989], [3.906, 7.992, 6.379], [6.004, 0.018, 7.883], [5.989, 2.082, 9.438], [3.971, 2.023, 10.828], [4.004, 3.98, 0.719], [5.994, 3.994, 2.152], [5.991, 5.992, 3.583], [3.976, 5.973, 4.997], [3.993, 3.992, 6.465], [6.011, 3.968, 7.888], [6.087, 5.898, 9.349], [3.976, 5.979, 10.812], [0.003, 0.003, 12.234], [1.986, 0.022, 13.7], [1.979, 1.989, 15.164], [-0.007, 1.992, 16.575], [0.029, 3.993, 12.264], [1.978, 3.974, 13.743], [2.001, 6.002, 15.114], [0.0, 5.999, 16.527], [3.996, 0.09, 12.309], [6.007, 0.021, 13.697], [6.013, 2.001, 15.14], [4.003, 2.017, 16.561], [3.969, 3.914, 12.349], [6.012, 3.978, 13.694], [5.99, 5.992, 15.104], [3.996, 5.972, 16.544], [-0.004, -0.01, 17.976], [1.998, -0.001, 19.332], [2.005, 2.007, 20.635], [0.038, 2.032, 21.981], [0.017, 7.981, 23.298], [2.026, 0.001, 24.733], [1.978, 2.032, 26.068], [0.035, 2.004, 27.425], [0.001, 4.006, 17.962], [2.03, 3.997, 19.297], [1.987, 5.984, 20.62], [0.014, 5.955, 21.952], [0.042, 4.002, 23.32], [1.996, 3.993, 24.703], [2.032, 5.956, 26.059], [0.037, 5.986, 27.416], [4.0, 7.983, 17.968], [5.994, 7.964, 19.337], [5.985, 2.014, 20.659], [3.957, 2.003, 22.004], [3.98, 0.029, 23.326], [5.967, 0.005, 24.679], [6.018, 2.007, 26.089], [3.963, 2.035, 27.457], [3.996, 4.001, 17.943], [5.963, 4.022, 19.288], [6.005, 5.977, 20.644], [3.982, 5.987, 21.999], [3.956, 3.965, 23.347], [5.998, 3.988, 24.648], [5.957, 5.981, 26.08], [3.958, 5.954, 27.448], [0.022, 0.027, 28.808], [1.994, 0.003, 30.207], [2.006, 1.999, 31.527], [0.017, 1.998, 32.847], [0.015, 3.968, 28.821], [2.018, 3.993, 30.194], [1.969, 5.992, 31.502], [-0.007, 5.993, 32.83], [3.975, 7.958, 28.816], [5.998, 7.969, 30.146], [5.983, 1.995, 31.5], [3.976, 1.992, 32.864], [3.982, 4.025, 28.838], [5.974, 4.017, 30.148], [6.022, 5.996, 31.473], [4.004, 5.999, 32.824]]}, "run_times": ["r²SCAN+rVV10 relaxation of a strained layer in VASP, 2 runs (32 atoms): 932 to 1,551 s each on 16 vCPUs (AMD EPYC).", "r²SCAN and HSE06 levels of a strained layer in VASP, 2 runs (32 atoms): 1,093 to 3,013 s each on 16 vCPUs (AMD EPYC, Intel Xeon).", "r²SCAN levels of a strained layer, without and with spin–orbit coupling, in VASP, 2 runs (32 atoms): 537 to 853 s each on 16 vCPUs (AMD EPYC, Intel Xeon).", "r²SCAN relaxation of the superlattice in VASP (96 atoms): 1,243 s on 60 vCPUs (AMD EPYC)."]}